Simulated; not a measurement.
{"formula": "Tl2BiCuCl6", "space_group": "I4mm", "property": "band gap", "method": {"name": "HSE06, without phonons or spin–orbit coupling, but for the values that name the coupling", "program": "dft", "known_error": "In our tests on ten halides of Tl or Pb, HSE06 without spin–orbit coupling missed the measured gap by 0.3 eV on average, either way."}, "notes": ["The change that spin–orbit coupling makes to the gap is from HSE06 made self-consistent with it.", "In our tests on five halides of Tl or Pb, HSE06's gap with the coupling was 0.4 to 1.0 eV narrower than the measured one.", "Coordinates of k are in the reciprocal axes of the conventional cell.", "The remaining notes are on the crystal's structure and ground state.", "r²SCAN binds monovalent Cu in halides too weakly against divalent Cu and the metal, by 0.3 to 0.5 eV for each Cu atom in our tests against measurement. So it makes the real CuCl, CuBr and CuI unstable, and halides with less Cu too stable."], "caution": "The crystal's structure or ground state is in some doubt; see the notes after the results.", "values": {"band_gap_eV": 2.07, "gap_type": "indirect", "valence_top_at": "zone-boundary point k = (0.5, 0.5, 0)", "conduction_bottom_at": "zone-boundary point k = (0.5, 0, 0.5)", "least_direct_gap_eV": 2.81, "least_direct_gap_at": "zone-boundary point k = (0, 0, 1)", "band_gap_with_spin_orbit_eV": 1.54, "least_direct_gap_with_spin_orbit_eV": 2.11}, "structure": {"cell": {"a": 7.251, "c": 10.286}, "sites": [["Tl", "4b", 0, 0.5, 0], ["Bi", "2a", 0, 0, 0.2252], ["Cu", "2a", 0, 0, 0.7261], ["Cl", "2a", 0, 0, 0.4854], ["Cl", "2a", 0, 0, 0.962], ["Cl", "8c", 0.2375, 0.2375, 0.719]], "relaxed_in": "r²SCAN+rVV10", "starting_structure": "a calculated one from the Alexandria database"}, "ground_state": {"method": "r²SCAN+rVV10", "program": "dft", "energy_above_hull_meV_per_atom": 54, "band_gap_eV": 1.19, "band_gap_with_spin_orbit_eV": 0.82, "magnetic_order": "none"}, "notes_on_the_results": {"notes": ["The remaining notes are on the crystal's structure and ground state.", "The crystal's relaxation moved far from the starting structure."]}, "run_times": {"this_property": ["HSE06 single point with band energies, 2 runs (10 atoms): 12 s (16 k-points, bands at 1 k-point) and 69 s (75 k-points, bands at 5 k-points) on 16 vCPUs (Intel Xeon).", "HSE06+SOC single point with band energies (10 atoms, 16 k-points, bands at 1 k-point): 1.8 min on 16 vCPUs (Intel Xeon).", "Together these used 50 vCPU-minutes."]}}